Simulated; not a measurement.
{"material": "amorphous SiO₂/largely crystalline HfO₂ with an oxide layer of Hg", "family": "dipole layers between amorphous silica and largely crystalline hafnia", "design": {"dopant": "Hg", "codopant": null, "share": 50}, "added_cations_1e14_per_cm2": {"Hg": 7.26}, "method": "Learned potentials made this structure. NEP89 quenched the two films, and PET-MAD relaxed them, and then, with every mass set to 25 u, melted the middle of the stack at 5000 K, held it at 3200 K for 4.5 ps, cooled it to 1400 K in 9 ps and then to 100 K, and relaxed it. r²SCAN at 500 eV (PAW, Γ point, dipole correction) then relaxed it for up to 12 steps, towards 0.12 eV/Å. Atoms tagged 0 stayed where the potentials put them, and those tagged 2 moved as one body. The undoped stacks' and crystalline oxides' values were calculated beforehand in the DFT code, with the same PAW files. A threshold shift is the vacuum step of a blank, which is the same stack with a layer of HfO₂, less this stack's.", "check_against_measurements": "This method missed its check: for six elements, differences between mean shifts were 0.32 V off, where 0.25 was allowed and predicting no change gives 0.44. That supports a large change's direction, and not its size. The other quantities are unchecked. No measured shift was compared for Hg.", "limits": "There is no silicon channel, gate metal or fixed charge, and the layer was put at the interface by hand. The potentials have no explicit long-range electrostatics. PET-MAD's energies favour large dipoles more than r²SCAN's do, so it probably exaggerates differences between layers. The slab's free faces can set its gap. The melt's height is fixed by an assumed volume for each oxide, which the added thickness mostly repeats.", "note": "This is one small glass. Its step scatters from glass to glass by 0.6 to 1.2 V, depending on the layer, so only the mean of many is a prediction. A state's shares are as the DFT code divides it among the atoms, and another division would give other shares.", "zero_of_the_shifts": "The blank only adds HfO₂ to HfO₂, which should shift nothing, yet its vacuum step lies 0.26 ± 0.05 V from that of the stack with no layer, for an unknown cause. So the zero of these shifts is unsure by about that much, and those from the blank were mostly more negative than the measured ones.", "r2SCAN": {"vacuum_step_hafnia_less_silica_eV": -0.798, "slab_gap_eV": 1.886, "highest_filled_state_shares": {"Si": 0.0, "O": 0.93, "Hf": 0.05, "Hg": 0.02}, "lowest_empty_state_shares": {"Si": 0.01, "O": 0.51, "Hf": 0.04, "Hg": 0.44}, "threshold_shift_V": -1.177, "largest_force_left_eV_per_angstrom": 0.24, "dopants": {"Hg": {"effective_coordination_number": 2.71, "oxygen_bond_angstrom": 2.1, "share_of_its_oxygens_on_Si": 0.38, "share_of_its_oxygens_on_Hf": 0.71}}, "Si_O_Si_bridges": 43, "oxygens_on_one_Si": 10, "O_O_bonds": 0}, "structure_from_the_learned_potentials": {"cell_angstrom": [10.5, 10.5, 29.0], "elements": "Si Si O O O Si O Si Si O O Si O O Si O O O O O O Si O O Si Si Si Si O O O Si O O O O Si O Si O O O O O Si O O O Si O O Si O Si O O Si O O O Si O Si O O O O O Si O Si O O O O Hf O Hf O Hf O O Hf O Hf Hf O O Hf O O O Hf O Hf O Hf O O O Hf O Hf O Hf Hf O Hf O O O O O O O O O O O O Hf O O O O Hf Hf O O Hf O O O Hf Hf Hf O Hf O O Hf O O O Hg Hg Hg O O O O Hg Hg O O Hg O O Hg Hg", "tags": "0110110001000111101101101011110110011101111111001001001110100000110001002121111122221222211212122111112211122121112121212212121212222122211122111111111111111111", "positions_angstrom": [[5.265, 9.789, 6.238], [7.591, 5.732, 9.323], [0.387, 4.804, 13.917], [4.364, 3.748, 6.642], [8.677, 5.19, 10.411], [1.106, 3.906, 12.795], [2.082, 4.79, 7.293], [4.171, 7.804, 8.251], [0.012, 1.104, 6.965], [3.745, 9.882, 11.946], [4.382, 6.175, 7.97], [0.307, 8.926, 5.973], [2.952, 1.602, 7.448], [9.474, 1.675, 13.607], [9.08, 8.928, 11.196], [7.876, 0.79, 15.477], [5.588, 4.792, 15.574], [5.263, 8.869, 7.615], [0.166, 3.643, 11.454], [7.081, 6.51, 13.072], [6.665, 4.502, 8.763], [3.787, 8.397, 11.288], [1.811, 2.935, 9.178], [0.81, 10.486, 6.076], [0.529, 1.119, 13.508], [8.231, 9.89, 6.21], [0.997, 7.329, 12.115], [6.582, 7.329, 11.765], [2.61, 4.378, 12.348], [1.301, 0.511, 12.181], [0.596, 0.721, 8.463], [5.806, 3.418, 14.712], [3.865, 10.214, 15.173], [3.448, 6.298, 5.602], [4.139, 8.991, 5.312], [0.75, 0.073, 14.705], [2.788, 0.625, 11.538], [6.765, 2.794, 10.855], [2.056, 1.378, 8.781], [1.554, 7.226, 13.633], [9.335, 8.191, 9.777], [9.405, 10.488, 11.105], [6.642, 6.651, 10.286], [4.947, 3.592, 13.333], [10.248, 4.85, 10.414], [3.55, 1.974, 11.9], [1.498, 8.148, 5.182], [10.365, 4.466, 8.769], [8.538, 2.172, 14.899], [6.758, 9.815, 5.551], [2.825, 8.132, 7.393], [5.845, 3.431, 9.716], [8.307, 6.558, 8.062], [2.994, 7.885, 5.785], [4.2, 8.253, 9.756], [2.728, 0.505, 9.922], [3.975, 3.526, 12.049], [8.932, 0.849, 6.602], [2.267, 7.896, 11.278], [9.318, 9.075, 5.284], [3.603, 5.219, 6.863], [0.397, 2.699, 6.854], [4.455, 2.186, 7.249], [5.073, 0.924, 6.412], [4.627, 4.054, 10.64], [0.566, 6.072, 11.13], [5.297, 2.321, 8.648], [10.45, 8.149, 7.391], [1.056, 3.74, 7.963], [5.0, 7.676, 12.087], [9.045, 8.014, 8.221], [8.076, 9.159, 7.643], [2.114, 5.583, 23.758], [7.088, 1.927, 17.913], [9.11, 5.583, 23.755], [6.112, 0.371, 16.509], [0.382, 2.063, 18.26], [3.775, 6.002, 19.646], [9.215, 6.911, 19.744], [7.358, 0.58, 19.705], [9.103, 2.774, 23.814], [2.108, 0.332, 23.764], [0.361, 1.624, 23.392], [0.364, 0.371, 21.809], [0.634, 4.457, 15.886], [9.116, 9.462, 22.295], [9.114, 0.334, 23.766], [0.36, 3.097, 22.006], [3.862, 6.873, 23.39], [7.335, 4.416, 18.229], [5.611, 9.635, 20.164], [5.611, 8.023, 23.818], [7.392, 5.872, 19.634], [5.607, 0.332, 23.751], [3.892, 0.549, 19.676], [7.369, 0.366, 21.808], [2.112, 4.21, 22.287], [7.318, 7.211, 18.044], [1.936, 6.88, 19.627], [2.019, 4.407, 20.134], [9.02, 3.137, 18.32], [5.37, 2.122, 15.627], [9.107, 4.208, 22.289], [7.348, 5.619, 21.808], [0.306, 5.763, 19.725], [5.571, 3.249, 18.599], [3.944, 7.429, 17.984], [5.604, 4.213, 22.291], [2.114, 2.775, 23.815], [0.447, 9.658, 17.991], [2.112, 8.025, 23.816], [5.622, 1.753, 20.01], [2.188, 9.771, 20.124], [8.995, 1.751, 19.76], [7.366, 8.343, 22.006], [9.118, 9.811, 20.179], [5.607, 5.581, 23.769], [7.219, 9.938, 18.066], [3.85, 0.364, 21.803], [2.14, 1.693, 19.978], [5.612, 9.454, 22.287], [5.604, 2.773, 23.815], [3.876, 4.57, 18.264], [3.863, 8.339, 21.998], [7.375, 3.16, 14.332], [3.856, 1.624, 23.384], [2.145, 3.112, 18.561], [3.859, 3.087, 21.99], [5.635, 4.461, 20.192], [7.361, 6.872, 23.392], [0.364, 8.343, 21.996], [0.366, 5.62, 21.803], [7.354, 3.093, 21.996], [0.377, 0.485, 19.665], [0.364, 6.877, 23.386], [2.113, 9.461, 22.289], [3.866, 5.616, 21.807], [5.708, 8.434, 18.391], [9.382, 3.042, 16.043], [0.075, 4.669, 17.927], [7.357, 1.626, 23.386], [9.117, 8.023, 23.818], [2.046, 3.195, 16.375], [9.13, 4.37, 20.112], [9.153, 8.382, 17.986], [3.711, 5.533, 15.858], [8.092, 1.397, 10.918], [1.784, 6.026, 16.238], [4.619, 10.219, 17.903], [1.367, 2.519, 13.649], [7.527, 8.678, 11.656], [2.177, 8.517, 17.864], [9.576, 9.387, 15.537], [6.05, 8.838, 16.14], [10.166, 8.271, 12.205], [2.864, 1.39, 15.712], [5.594, 6.948, 19.854], [3.858, 2.087, 18.214], [6.626, 7.589, 14.708], [2.653, 8.744, 14.456]]}, "structure_after_r2SCAN": {"cell_angstrom": [10.5, 10.5, 29.0], "elements": "Si Si O O O Si O Si Si O O Si O O Si O O O O O O Si O O Si Si Si Si O O O Si O O O O Si O Si O O O O O Si O O O Si O O Si O Si O O Si O O O Si O Si O O O O O Si O Si O O O O Hf O Hf O Hf O O Hf O Hf Hf O O Hf O O O Hf O Hf O Hf O O O Hf O Hf O Hf Hf O Hf O O O O O O O O O O O O Hf O O O O Hf Hf O O Hf O O O Hf Hf Hf O Hf O O Hf O O O Hg Hg Hg O O O O Hg Hg O O Hg O O Hg Hg", "tags": "0110110001000111101101101011110110011101111111001001001110100000110001002121111122221222211212122111112211122121112121212212121212222122211122111111111111111111", "positions_angstrom": [[5.265, 9.789, 6.238], [7.589, 5.732, 9.288], [0.301, 4.695, 13.814], [4.364, 3.748, 6.642], [8.663, 5.217, 10.402], [1.046, 3.818, 12.697], [2.082, 4.79, 7.293], [4.171, 7.804, 8.251], [0.012, 1.104, 6.965], [3.769, 9.803, 11.915], [4.382, 6.175, 7.97], [0.307, 8.926, 5.973], [2.952, 1.602, 7.448], [9.472, 1.388, 13.436], [9.086, 8.775, 11.261], [7.92, 0.4, 15.277], [5.679, 4.515, 15.488], [5.263, 8.869, 7.615], [0.107, 3.539, 11.372], [6.987, 6.049, 12.829], [6.665, 4.502, 8.763], [3.812, 8.307, 11.287], [1.814, 2.93, 9.183], [0.81, 10.486, 6.076], [0.559, 0.963, 13.4], [8.231, 9.89, 6.21], [1.044, 7.202, 12.146], [6.57, 7.138, 11.713], [2.581, 4.246, 12.306], [1.327, 0.435, 12.063], [0.596, 0.721, 8.463], [5.825, 3.124, 14.649], [4.222, 9.953, 14.944], [3.448, 6.298, 5.602], [4.139, 8.991, 5.312], [0.899, -0.05, 14.595], [2.822, 0.525, 11.451], [6.835, 2.77, 10.808], [2.056, 1.378, 8.781], [1.635, 7.07, 13.658], [9.324, 8.149, 9.787], [9.327, 10.349, 11.227], [6.59, 6.672, 10.16], [4.885, 3.363, 13.338], [10.217, 4.81, 10.398], [3.56, 1.876, 11.82], [1.498, 8.148, 5.182], [10.365, 4.466, 8.769], [8.5, 1.838, 14.686], [6.758, 9.815, 5.551], [2.825, 8.132, 7.393], [5.874, 3.411, 9.71], [8.307, 6.558, 8.062], [2.994, 7.885, 5.785], [4.198, 8.239, 9.753], [2.762, 0.432, 9.844], [3.962, 3.42, 12.018], [8.932, 0.849, 6.602], [2.303, 7.785, 11.309], [9.318, 9.075, 5.284], [3.603, 5.219, 6.863], [0.397, 2.699, 6.854], [4.455, 2.186, 7.249], [5.073, 0.924, 6.412], [4.66, 4.009, 10.662], [0.599, 5.958, 11.157], [5.297, 2.321, 8.648], [10.45, 8.149, 7.391], [1.056, 3.74, 7.963], [5.012, 7.565, 12.077], [9.045, 8.014, 8.221], [8.076, 9.159, 7.643], [2.128, 4.909, 23.513], [7.131, 1.324, 17.74], [9.124, 4.909, 23.51], [6.017, -0.196, 16.303], [0.367, 1.311, 17.91], [3.804, 5.349, 19.435], [9.221, 6.23, 19.59], [7.364, -0.032, 19.476], [9.117, 2.099, 23.569], [2.123, -0.342, 23.519], [0.375, 0.95, 23.147], [0.379, -0.303, 21.564], [0.665, 3.986, 15.674], [9.131, 8.788, 22.05], [9.129, -0.34, 23.521], [0.374, 2.423, 21.761], [3.876, 6.198, 23.146], [7.35, 3.808, 17.995], [5.639, 9.007, 19.907], [5.626, 7.348, 23.573], [7.404, 5.229, 19.428], [5.622, -0.342, 23.506], [3.875, -0.054, 19.451], [7.384, -0.309, 21.563], [2.127, 3.536, 22.042], [7.379, 6.619, 17.827], [1.965, 6.255, 19.372], [2.047, 3.778, 19.899], [9.018, 2.543, 18.145], [5.47, 1.84, 15.614], [9.122, 3.534, 22.044], [7.362, 4.945, 21.563], [0.34, 5.138, 19.524], [5.57, 2.622, 18.345], [3.985, 6.815, 17.758], [5.619, 3.538, 22.046], [2.128, 2.1, 23.57], [0.385, 9.0, 17.664], [2.126, 7.351, 23.572], [5.608, 1.125, 19.757], [2.161, 9.134, 19.797], [9.035, 1.118, 19.547], [7.381, 7.669, 21.761], [9.154, 9.16, 19.903], [5.621, 4.906, 23.524], [7.237, 9.36, 17.788], [3.864, -0.311, 21.558], [2.098, 1.092, 19.744], [5.627, 8.78, 22.042], [5.619, 2.099, 23.57], [3.876, 3.952, 18.018], [3.877, 7.665, 21.753], [7.342, 2.804, 14.121], [3.871, 0.949, 23.139], [2.11, 2.503, 18.318], [3.873, 2.413, 21.745], [5.633, 3.822, 19.937], [7.375, 6.198, 23.148], [0.379, 7.669, 21.751], [0.381, 4.946, 21.558], [7.369, 2.419, 21.751], [0.381, -0.148, 19.464], [0.379, 6.202, 23.141], [2.128, 8.786, 22.044], [3.88, 4.942, 21.562], [5.741, 7.821, 18.164], [9.371, 2.621, 15.841], [0.174, 3.984, 17.753], [7.372, 0.952, 23.142], [9.131, 7.348, 23.573], [2.07, 2.711, 16.172], [9.152, 3.708, 19.872], [9.144, 7.738, 17.848], [3.743, 5.12, 15.779], [8.066, 1.286, 10.892], [1.786, 5.539, 16.141], [4.629, 9.627, 17.678], [1.263, 2.441, 13.611], [7.576, 8.434, 11.792], [2.163, 7.816, 17.604], [9.82, 10.153, 16.13], [6.016, 8.25, 15.971], [10.225, 8.143, 12.224], [3.072, 1.078, 15.437], [5.622, 6.305, 19.593], [3.821, 1.469, 17.984], [6.547, 6.991, 14.548], [2.93, 8.48, 14.361]]}, "run_times": ["melt and quench of 2 cells with the learned potential PET-MAD, 64 runs (160 atoms): 2,447 to 7,797 s each on 4 vCPUs (AMD EPYC, Intel Xeon).", "r²SCAN relaxation, 121 runs (160 atoms): 114 to 1,939 s each on 16 vCPUs (AMD EPYC, Intel Xeon).", "HSE06 single point, 3 runs (160 atoms): 553 to 1,151 s each on 16 vCPUs (AMD EPYC, Intel Xeon)."]}